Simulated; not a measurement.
{"material": "amorphous Ba₀.₉Hf₀.₁O₁.₁ on Ge", "family": "amorphous insulators on silicon, germanium and other cubic channels", "design": {"channel": "Ge", "host": "Ba", "guest": "Hf", "share": 0.1, "nitrogen": 0}, "what": "band alignment of amorphous Ba₀.₉Hf₀.₁O₁.₁ and Ge(001), as the mean of 10 stacks", "method": "A stack is periodic, with two abrupt interfaces on Ge(001), and has no native oxide, interlayer or hydrogen. No fixed charge is added. The insulator has just enough extra anions to take the electrons of the faces' cut bonds. The insulator was melted and quenched between the faces by the learned potential PET-MAD, with every mass set to 25 u, under restraints that keep the channel whole, its back bonds free of anions, the anions apart and the film unpolarised. Then r²SCAN relaxed it for up to about eight steps at one k-point, with the channel's inner planes held, and lined up the two sides by the potentials at their atoms. The insulator's edges are medians over 5 cells of the glass alone, which PET-MAD quenched and r²SCAN relaxed. They are from PBE0 with 1/ε∞ of exact exchange, in one snapshot of PET-MAD's zero-point and 300 K vibrations. The channel's edges are HSE06's at r²SCAN's lattice, with the valence edge raised as spin–orbit coupling raises r²SCAN's. The code is our DFT code, but for the channel's lattice and spin–orbit shift and the glass's ε∞, which are VASP's. VASP is version 6.6.1, in our patched build r9 for the channel, and our patched build r10 for the permittivity. Stacks and cells of the glass are tested by their structures, with limits of our own, and those that fail are left out of the means. A stack fails if no chain of bonds leads through its insulator, if it holds a molecule of N₂, or if it partly crystallised. A cell of the glass fails for either of the last two reasons, and also counts as partly crystallised if neighbouring cations' bond-order vectors q₆ overlap by over 0.5 on average. One with a bond between two anions is also run in r²SCAN on 2×2×2 k-points, and fails unless it has a gap of at least 0.5 eV there. Any that fail several tests are counted under only one. The method's own check against measurements was made without these tests. PET-MAD gives forces in two ways, as the gradient of its energy and by a quicker direct prediction, which needn't agree with it. The glass alone was quenched with the gradient. The stacks, and the glasses in the method's own check against measurements, were quenched with the direct forces. On average, the middles of the stacks' films are 87% as dense as the glass. The optical permittivity is from r²SCAN in VASP.", "check_against_measurements": {"summary": "This method failed its check, against internal photoemission from one group on 12 channels and photoemission from seven groups on silicon. Between channels, a change in the insulator's conduction edge over the channel's valence edge was 0.68 eV off (root mean square), where 0.5 was allowed and predicting no change gives 0.70. A change of insulator was 0.69 eV off for electrons, against 0.64, and 0.87 for holes, against 0.92. Without silica, both were about twice as far off as predicting no change. Against internal photoemission, the conduction edges of insulators other than silica lay 0.5 eV too low on silicon, on average, and 0.5 eV too high on germanium. Barriers for holes were 0.7 eV too high on average, and Al₂O₃'s and HfO₂'s on silicon 0.9 to 2.3 eV too high. Nine of the alloy channels weren't compared, SiGe among them. The channel's gap, which the barrier for electrons subtracts, is unchecked, as are the density, the permittivity and the bonds.", "properties": {}}, "caveats": ["The potential feels no long-range field, and it sets where the ions near the interface end up, and so the interface's dipole. Melting eight pairs again in r²SCAN moved their mean barriers by up to 0.7 eV, and the standard errors leave that out.", "A stack has a gap if r²SCAN gives it over 0.3 eV at its one k-point. The others are averaged in, and the mean is unsound if they are the majority.", "By our own rule, a cell is partly crystallised if its cations' strongest Bragg peak is over half a perfect crystal's. Glassy ones have 0.15 to 0.4 of it, and some lie between.", "The hybrid's gaps of these glasses can miss those of real films by about 2 eV either way. Silica's is 9.9 eV against a measured 8.9 (Afanas'ev and Stesmans, 2000)."], "percent_of_stacks_with_a_gap": 90.0, "channel_gap_ev": 0.618, "values": {"electron_barrier_ev": 2.064, "hole_barrier_ev": 1.463, "insulator_gap_ev": 4.145, "density_g_cm3": 5.414, "optical_permittivity": 3.586}, "standard_errors_of_sampling": {"electron_barrier_ev": 0.14, "hole_barrier_ev": 0.109, "insulator_gap_ev": 0.065, "density_g_cm3": 0.082, "optical_permittivity": 0.036}, "standard_deviation_between_stacks_ev": 0.31, "with_the_glass_edges_from": {"r2scan": {"electron_barrier_ev": 1.52, "hole_barrier_ev": 0.448}, "hse06": {"electron_barrier_ev": 1.719, "hole_barrier_ev": 1.128}, "dielectric_dependent_pbe0_at_rest": {"electron_barrier_ev": 2.139, "hole_barrier_ev": 1.671}}, "tests_of_the_structures": {"stacks": {"calculated": 10, "passed": 10}, "cells_of_the_glass": {"calculated": 6, "passed": 5, "partly_crystallised": 1}}, "definitions": "The barrier for holes is the channel's valence edge less the insulator's, and that for electrons is the insulator's conduction edge less the channel's. By our own rule, the glass's valence edge passes over one filled level for every 20 anions, which in oxides usually puts it 0.2 to 0.7 eV under the highest, and with nitrogen can put it further. Its conduction edge passes over up to as many empty levels that are spread over fewer than ten atoms.", "run_times": ["r²SCAN and HSE06 on the channel's crystal in our DFT code (8 atoms): 44 s on 16 vCPUs (Intel Xeon).", "melt and quench of the insulator on the channel with PET-MAD, 10 runs (213 atoms): 721 to 1,170 s each on 16 vCPUs (AMD EPYC).", "r²SCAN relaxation of the stack in our DFT code, 10 runs (213 atoms): 396 to 1,204 s each on 16 vCPUs (AMD EPYC, Intel Xeon).", "melt, quench and vibrations of the glass with PET-MAD, on its energy's gradient, 6 runs (90 atoms): 2,021 to 2,104 s each on 4 vCPUs (AMD EPYC).", "r²SCAN relaxation of the glass in our DFT code, 6 runs (90 atoms): 388 to 1,434 s each on 16 vCPUs (Intel Xeon).", "levels of the glass in our DFT code, once with HSE06 and twice with dielectric-dependent PBE0, 6 runs (90 atoms): 337 to 1,194 s each on 16 vCPUs (AMD EPYC, Intel Xeon)."]}